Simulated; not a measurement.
{"formula": "RbK2NpF6", "space_group": "P2_1/c", "property": "refractive index and optical absorption", "method": {"name": "r²SCAN by independent particles, moved to HSE06's gap, without excitons, local fields, phonons or spin–orbit coupling", "program": "dft", "known_error": "We have no test on magnets, and in our tests on 54 other crystals with direct gaps over 1.2 eV, it missed the refractive index measured below the gap by 3% on average."}, "notes": ["Spin–orbit coupling, which is left out, splits a partly filled f shell, and may change the gap and this spectrum markedly.", "The onsets share the error of HSE06's gap. We have no test on such magnets, and in our tests on four magnetic dioxides of actinides HSE06 missed the measured gap by 0.3 eV on average.", "The remaining notes are on the crystal's structure and ground state.", "A partly filled 5f shell has several states in r²SCAN, and a calculation can end in one that is up to 0.1 eV per atom above the lowest, with another gap and another ranking of the magnetic orders.", "The ground state's moments on neptunium are the spins alone, without the orbital moments that spin–orbit coupling brings. The real moments on neptunium, and their order, may be quite different, or they may vanish.", "r²SCAN puts the filled 5f levels of neptunium too high and the empty ones too low, so the real gap may be much wider than r²SCAN's, as it was by 1.5 to 2 eV in our tests of three dioxides.", "With spin–orbit coupling a gap in r²SCAN is usually too narrow, so it needn't be nearer the real one than the gap without.", "r²SCAN can choose the wrong magnetic order, or give one to a crystal that really has none."], "caution": "Some of these results are doubtful; see the notes after them.", "structure": {"cell": {"a": 6.578, "b": 6.828, "c": 11.175, "beta": 124.19}, "sites": [["Rb", "2a", 0, 0, 0], ["K", "4e", 0.2144, 0.0419, 0.7236], ["Np", "2d", 0.5, 0, 0.5], ["F", "4e", 0.1663, 0.158, 0.4704], ["F", "4e", 0.226, 0.7386, 0.3944], ["F", "4e", 0.4162, 0.1068, 0.2798]], "relaxed_in": "r²SCAN", "starting_structure": "a calculated one from the Alexandria database"}, "values": {"refractive_index_at_long_wavelengths": 1.45, "electronic_permittivity": 2.09, "refractive_index_at_589_nm": 1.46, "refractive_index_at_589_nm_by_polarisation": {"nearly perpendicular to the ab plane": 1.45, "along b": 1.45, "at 8° from a": 1.48}, "birefringence_at_long_wavelengths": 0.026, "birefringence_at_589_nm": 0.032, "abbe_number": null, "onset_of_direct_absorption_at_1_per_μm_eV": 4.57, "onset_above_band_gap_eV": 2.16, "onset_of_direct_absorption_at_10_per_μm_eV": 4.89, "direct_absorption_at_589_nm_per_μm": 0, "efficiency_of_an_ideal_solar_cell_0.5_μm_thick_by_direct_absorption_percent": 2.2}, "ground_state": {"method": "r²SCAN", "program": "dft", "energy_above_hull_meV_per_atom": 66, "magnetic_order": "ferromagnetic", "kind_of_order_is_decided_in_this_method": false}, "notes_on_the_results": {"notes": ["Every transition is moved up by 1.36 eV, which makes the least direct gap 2.41 eV, as in HSE06. That is also its band gap, to within 0.02 eV.", "The transition across r²SCAN's least direct gap, at Γ, is weak: its Kane energy 2|p|²/m is 0.02 eV, as a mean over polarisations. That is summed over the 2 transitions within about 0.03 eV of the lowest. No transition at that point up to 3.0 eV higher has a mean Kane energy of 1 eV.", "Direct absorption that is under 1 per μm, but can still matter in a thick piece, begins at the least direct gap of 2.41 eV.", "Some polarisation reaches 1 per μm at 4.43 eV, and at 4.70 eV all of them do, a spread of 0.27 eV. The first polarisation lies at 15° from a and the last perpendicular to the ab plane, 74° apart.", "Up to 9 eV, the mean ε₂, smoothed by 0.1 eV, has a peak of 0.71 at 5.1 eV.", "The mean index rises by 0.0125 from 656 to 486 nm, for an Abbe number of 36.9, which doesn't count, since the crystal absorbs at or near those wavelengths.", "Sunlight (AM1.5G) offers 7.4 mA/cm² above the band gap of 2.40 eV, of which a film 500 nm thick on a mirror, with no reflection at its front, absorbs 1.2. With only the radiative loss of a perfect absorber with that gap, a film's efficiency would be 2.2%. That is as uncertain as the absorption near the edge.", "The shift exceeds the gap that it corrects, so the strength of the absorption near the edge is uncertain. Where that absorption is strong, the index is uncertain too, even at long wavelengths. In a magnet one shift for all transitions is crude, and those within an ion's own shell, which colour many such crystals, are missing. With Np, spin–orbit coupling could lower the edge by anything from almost nothing to about 1.2 eV, and no value from this spectrum is corrected for that. If p, d or f levels of Np form a band edge, spin–orbit coupling mixes them, which can brighten a weak or forbidden transition, though not one that parity forbids, and can shrink the spread between polarisations. r²SCAN misplaces the f levels of Np, so the transitions from or to them are unreliable.", "The remaining notes are on the crystal's structure and ground state.", "The magnetic order is undecided, since the lowest states are too close to rank with confidence.", "The gap depends on the order: in r²SCAN and on the same k-points, another state, with opposed spins and no net moment, has a gap that is 0.05 eV wider."]}, "run_times": {"this_property": ["HSE06 single point with band energies (20 atoms, 24 k-points, bands at 6 k-points, spin-polarised): 22 min on 16 vCPUs (AMD EPYC).", "PBEsol+U single point, 2 runs (20 atoms, 8 k-points, spin-polarised): 18 to 50 s each on 4 vCPUs (Intel Xeon).", "PBEsol+U search for the lowest filling of the orbitals (20 atoms, 8 k-points, spin-polarised, light settings): 2.0 min on 4 vCPUs (Intel Xeon).", "HSE06 single point with band energies, with its SCF unconverged, 2 runs (20 atoms, 24 k-points, bands at 6 k-points, spin-polarised): 4.2 to 9.8 min each on 16 vCPUs (Intel Xeon).", "r²SCAN single point with independent-particle optics, 2 runs (20 atoms, 100 k-points, spin-polarised): 11 min (1 k-point for the optics, 53 empty bands) and 22 min (103 empty bands, k·p interpolation between the k-points) on 16 vCPUs (Intel Xeon).", "Together these used 19 vCPU-hours."]}}